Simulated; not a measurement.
{"formula": "NiSO4·H2O", "space_group": "C2/c", "property": "relaxed structure and ground state", "method": {"name": "BEEF-vdW", "program": "VASP 6.6.1", "in_general": "The crystal is relaxed with density functional theory in VASP, a plane-wave PAW code, using BEEF-vdW, a nonlocal van der Waals functional that was trained on molecules, solids and surfaces, with spin. DFT starts from a learned potential's guess (PET-MAD or PET-OMat) where that lies near the starting structure, and from the starting structure too where the guess goes far. A few collinear magnetic orders are tried wherever a moment survives, and the relaxation keeps the starting symmetry unless such an order lowers it. All this is at 0 K, for perfectly ordered crystals, without zero-point energy, spin–orbit coupling or a Hubbard U. VASP gives the energies, forces and stresses, and our own optimiser moves the atoms and the cell, with the stress corrected for the finite cutoff."}, "structure": {"cell": {"a": 6.889, "b": 7.788, "c": 7.55, "beta": 116.29}, "sites": [["Ni", "4c", 0.25, 0.25, 0], ["H", "8f", 0.0859, 0.0453, 0.7055], ["S", "4e", 0, 0.412, 0.25], ["O", "4e", 0, 0.8802, 0.25], ["O", "8f", 0.0171, 0.3033, 0.0967], ["O", "8f", 0.1982, 0.4763, 0.8405]], "relaxed_in": "BEEF-vdW", "starting_structure": "a measured one from the Crystallography Open Database", "before_relaxation": {"space_group": "C2/c", "cell": {"a": 6.804, "b": 7.618, "c": 7.399, "beta": 117.01}, "sites": [["Ni", "4c", 0.25, 0.25, 0], ["H", "8f", 0.065, 0.055, 0.706], ["S", "4e", 0, 0.4076, 0.25], ["O", "4e", 0, 0.8806, 0.25], ["O", "8f", 0.0178, 0.2977, 0.0953], ["O", "8f", 0.1995, 0.4789, 0.8445]]}}, "values": {"volume_Å3_per_atom": 10.09, "density_g_per_cm3": 3.16, "formation_energy_eV_per_atom": -1.084, "band_gap_eV": 1.63, "least_direct_gap_eV": 1.7, "magnetic_order": "antiferromagnetic", "net_spin_moment_μB_per_formula_unit": 0.0, "largest_atomic_spin_moment_μB": 1.63}, "measured": ["Measured at 113 K: a = 6.804 Å, b = 7.618 Å, c = 7.399 Å and β = 117.01° (Talla et al., American Mineralogist 105, 1472, 2020; COD 9017870). The relaxed volume is 6.3% larger. In the measured cell, the relaxed fractional coordinates put every atom but H within 0.05 Å of its measured place, and every H within 0.17 Å. A measured place of H is often rough, above all where it was found with X-rays, which hardly see H and put it too near the atom that it is bonded to."], "notes_on_the_results": {"notes": ["Relaxed NiSO₄·H₂O: space group C2/c, 18 atoms in the primitive cell, 10.09 Å³ per atom, 3.16 g/cm³", "Neighbours: Ni has 6 O (2 at 2.07, 2 at 2.08 and 2 at 2.16 Å) [NiO₆ octahedron, angles 86 to 94°]. H has 1 O at 0.99 Å, and faces 1 O at 1.75 Å (O–H···O 159°). S has 4 O (2 at 1.48 and 2 at 1.50 Å). O1 has 2 H at 0.99 Å (108° apart) and 2 Ni at 2.16 Å (Ni–O–Ni 124°). O2 has 1 S at 1.48 Å and 1 Ni at 2.08 Å (S–O–Ni 137°). O3 has 1 S at 1.50 Å and 1 Ni at 2.07 Å (S–O–Ni 130°). The shortest Ni–Ni distance is 3.82 Å.", "DFT ends in this structure both from the starting structure and from a learned potential's guess.", "Formation energy: −1.084 eV per atom, from ferromagnetic fcc Ni (space group Fm-3m), H₂ molecules, orthorhombic S₈ (space group Fddd) and O₂ molecules.", "Magnetism: antiferromagnetic, with no net moment. Spins are opposed in all of the Ni–Ni pairs at 3.82 Å and in none at 5.20 Å. The spins form alternating (001) layers, 3.4 Å apart. The moments within atomic spheres, whose radii are about 0.4 of each atom's shortest bond and so grow with it, are Ni ±1.63, O3 ±0.04 μB.", "This is the lowest state found from ten collinear starts. On the structure relaxed from parallel spins, rougher runs with fewer k-points give the states these energies in meV per Ni, by the share of Ni–Ni pairs that are opposed: this order (all at 3.82 Å and none at 5.20 Å), −5.0; all at 3.82 Å and half at 5.20 Å, −3.0; half at 3.82 Å and none at 5.20 Å, −1.2; parallel, 0. With the full k-points, and relaxed only where that promised a gain, this state lies 5.0 meV per Ni below parallel spins. Relaxing this order promised next to no gain, so its structure is the one to which the parallel start relaxed. The list leaves out further states, from +0.5 up.", "Band gap (BEEF-vdW): 1.63 eV, indirect, from the zone-boundary point k = (0.5, 0.5, −0.5) to the zone-boundary point k = (0.5, 0.5, 0). The least direct gap is 1.70 eV, at the zone-boundary point k = (0.5, 0.5, −0.5). Here k is in the reciprocal axes of the conventional cell."]}, "run_times": {"this_calculation": ["VASP, BEEF-vdW single point, 18 runs: from 22 s (18 atoms, 32 k-points, light settings) to 11 min (72 atoms, 12 k-points, spin-polarised, light settings) on 32 vCPUs, summing to 39 min.", "The learned potential PET-OMat, finite-difference Hessian to precondition DFT's relaxation, 2 runs (18 atoms): 12 s each on 4 vCPUs (AMD EPYC).", "VASP, BEEF-vdW relaxation, 2 runs (18 atoms, spin-polarised): 2.8 min (32 k-points, 4 steps) and 7.7 min (3×3×3 k-mesh, 8 steps) on 32 vCPUs.", "VASP, BEEF-vdW single point with band energies (18 atoms, 128 k-points, bands at 224 k-points, spin-polarised): 6.9 min on 32 vCPUs (Intel Xeon).", "Together these used 30 vCPU-hours."]}}